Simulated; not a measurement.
{"material": "amorphous SiO₂/largely crystalline HfO₂ with an oxide layer of 75% Ge and 25% Ba", "family": "dipole layers between amorphous silica and largely crystalline hafnia", "design": {"dopant": "Ba", "codopant": "Ge", "share": 75}, "added_cations_1e14_per_cm2": {"Ba": 1.81, "Ge": 5.44}, "method": "Learned potentials made this structure. NEP89 quenched the two films, and PET-MAD relaxed them, and then, with every mass set to 25 u, melted the middle of the stack at 5000 K, held it at 3200 K for 4.5 ps, cooled it to 1400 K in 9 ps and then to 100 K, and relaxed it. r²SCAN at 500 eV (PAW, Γ point, dipole correction) then relaxed it for up to 12 steps, towards 0.12 eV/Å. Atoms tagged 0 stayed where the potentials put them, and those tagged 2 moved as one body. The undoped stacks' and crystalline oxides' values were calculated beforehand in the DFT code, with the same PAW files. A threshold shift is the vacuum step of a blank, which is the same stack with a layer of HfO₂, less this stack's.", "check_against_measurements": "This method missed its check: for six elements, differences between mean shifts were 0.32 V off, where 0.25 was allowed and predicting no change gives 0.44. That supports a large change's direction, and not its size. The other quantities are unchecked. No measured shift was compared for Ba. No measured shift was compared for Ge.", "limits": "There is no silicon channel, gate metal or fixed charge, and the layer was put at the interface by hand. The potentials have no explicit long-range electrostatics. PET-MAD's energies favour large dipoles more than r²SCAN's do, so it probably exaggerates differences between layers. The slab's free faces can set its gap. The melt's height is fixed by an assumed volume for each oxide, which the added thickness mostly repeats.", "note": "This is one small glass. Its step scatters from glass to glass by 0.6 to 1.2 V, depending on the layer, so only the mean of many is a prediction. A state's shares are as the DFT code divides it among the atoms, and another division would give other shares.", "zero_of_the_shifts": "The blank only adds HfO₂ to HfO₂, which should shift nothing, yet its vacuum step lies 0.26 ± 0.05 V from that of the stack with no layer, for an unknown cause. So the zero of these shifts is unsure by about that much, and those from the blank were mostly more negative than the measured ones.", "threshold_shift_of_all_cells_V": {"mean": -0.513, "standard_error": 0.077, "cells": 126, "mean_from_the_stack_with_no_layer": -0.243}, "r2SCAN": {"vacuum_step_hafnia_less_silica_eV": -0.576, "slab_gap_eV": 3.638, "highest_filled_state_shares": {"O": 0.95, "Si": 0.0, "Hf": 0.05, "Ge": 0.0, "Ba": 0.0}, "lowest_empty_state_shares": {"O": 0.54, "Si": 0.02, "Hf": 0.26, "Ge": 0.17, "Ba": 0.01}, "threshold_shift_V": -1.127, "largest_force_left_eV_per_angstrom": 0.094, "dopants": {"Ba": {"effective_coordination_number": 7.19, "oxygen_bond_angstrom": 2.838, "share_of_its_oxygens_on_Si": 0.38, "share_of_its_oxygens_on_Hf": 0.69}, "Ge": {"effective_coordination_number": 3.92, "oxygen_bond_angstrom": 1.753, "share_of_its_oxygens_on_Si": 0.43, "share_of_its_oxygens_on_Hf": 0.43}}, "Si_O_Si_bridges": 42, "oxygens_on_one_Si": 12, "O_O_bonds": 0}, "structure_from_the_learned_potentials": {"cell_angstrom": [10.5, 10.5, 29.0], "elements": "O O O O O Si Si Si Si O Si Si O O O O O O O O Si Si O O Si Si O O O O Si O O Si Si O O Si O O Si Si Si Si O Si O O O O O O Si Si O O O Si O O O O O Si O O O O O Si O O Hf O Hf Hf Hf Hf O O O O O O O O O O O Hf O O O O O O O O O O O O O O Hf Hf Hf O O O O O Hf Hf Hf O O O O O Hf Hf Hf Hf Hf Hf O Hf O Hf Hf O O O O O Hf Hf O O Hf O O O Ge O O Ba O Ge O O Ge O Ge O O O O Ba Ge O O O O Ge", "tags": "0110100111100100111001010110001111000011111110111000011100000000001110012211112111212112212221211212122112122121212112121221222211221111212221121111111111111111111111", "positions_angstrom": [[1.5, 6.109, 8.506], [7.948, 4.004, 10.582], [9.989, 9.566, 11.798], [9.453, 1.032, 5.179], [9.702, 6.98, 12.464], [4.208, 8.184, 6.184], [9.647, 2.476, 5.974], [9.812, 5.754, 13.522], [9.512, 8.077, 11.323], [3.772, 9.543, 10.383], [7.492, 4.276, 12.126], [3.072, 6.487, 8.373], [7.533, 4.379, 7.876], [0.669, 5.008, 13.093], [8.498, 3.562, 5.561], [2.8, 2.696, 7.498], [2.257, 1.599, 9.809], [0.197, 1.614, 11.457], [8.672, 4.566, 13.217], [9.347, 2.106, 7.537], [7.524, 4.675, 6.289], [7.956, 4.999, 9.293], [7.769, 8.031, 7.618], [2.46, 0.613, 12.284], [6.704, 9.218, 7.648], [0.018, 6.644, 8.803], [2.693, 6.596, 15.374], [3.265, 4.152, 5.414], [8.193, 6.123, 5.905], [9.105, 8.671, 5.378], [1.807, 1.748, 11.362], [2.219, 3.178, 11.993], [9.192, 0.453, 9.662], [6.691, 1.334, 12.258], [9.963, 10.041, 5.691], [0.976, 9.902, 5.171], [5.645, 8.907, 6.463], [2.952, 1.328, 8.363], [5.768, 0.746, 11.038], [0.568, 7.007, 17.294], [2.044, 4.21, 13.236], [3.711, 8.057, 11.033], [9.543, 0.531, 11.223], [5.339, 0.158, 14.843], [6.593, 5.618, 12.217], [2.338, 2.895, 5.942], [8.232, 0.985, 12.01], [3.433, 6.884, 9.939], [6.86, 6.179, 9.567], [3.351, 7.867, 7.538], [0.69, 3.065, 5.81], [9.98, 10.101, 7.313], [4.397, 5.188, 6.052], [5.052, 10.366, 9.837], [6.001, 9.25, 9.129], [3.308, 5.229, 13.144], [5.934, 4.643, 5.849], [2.359, 10.478, 5.786], [3.961, 5.355, 7.621], [3.424, 9.337, 5.364], [2.252, 0.192, 7.418], [2.692, 1.472, 5.192], [4.458, 0.77, 8.627], [8.807, 7.499, 6.511], [10.143, 7.243, 7.374], [4.354, 6.725, 5.437], [10.389, 7.732, 10.0], [9.503, 5.454, 9.188], [6.627, 2.954, 12.531], [9.003, 0.622, 8.094], [7.481, 0.161, 7.665], [2.661, 8.257, 12.298], [3.971, 4.893, 23.4], [5.121, 3.142, 23.825], [7.858, 8.531, 19.408], [3.739, 3.118, 16.642], [9.263, 5.91, 16.93], [0.725, 8.358, 19.064], [10.371, 3.152, 23.829], [1.339, 10.128, 20.082], [6.426, 6.866, 20.11], [5.275, 3.722, 17.699], [2.679, 3.15, 23.776], [7.444, 5.761, 16.024], [5.442, 4.893, 22.011], [9.003, 10.132, 19.025], [10.049, 4.043, 16.351], [5.441, 8.395, 22.008], [10.368, 10.151, 23.824], [5.16, 0.148, 17.78], [7.926, 10.149, 23.774], [7.968, 8.399, 21.817], [5.442, 1.396, 22.006], [5.234, 6.493, 17.732], [2.677, 10.147, 23.771], [8.243, 7.833, 17.3], [1.787, 1.745, 16.514], [2.721, 1.402, 21.816], [0.778, 9.707, 17.343], [2.719, 8.4, 21.812], [7.942, 5.072, 18.462], [5.118, 10.146, 23.821], [5.116, 6.644, 23.823], [4.598, 4.285, 15.264], [6.363, 7.405, 16.423], [1.307, 10.152, 22.298], [2.727, 1.022, 19.804], [7.97, 4.898, 21.819], [10.367, 6.648, 23.825], [2.817, 7.679, 18.214], [7.925, 6.652, 23.774], [5.972, 8.763, 18.224], [6.56, 3.146, 22.299], [7.924, 1.234, 19.593], [1.31, 3.152, 22.3], [4.058, 9.957, 19.48], [0.175, 4.956, 18.985], [7.971, 1.401, 21.818], [6.754, 10.152, 20.259], [7.928, 3.149, 23.776], [2.14, 4.931, 19.642], [3.969, 8.395, 23.397], [9.22, 8.398, 23.402], [5.893, 4.893, 19.126], [6.556, 6.645, 22.3], [9.223, 4.898, 23.403], [2.675, 6.65, 23.767], [3.974, 1.395, 23.4], [4.076, 5.7, 19.745], [9.086, 4.451, 19.95], [6.558, 10.147, 22.299], [0.191, 8.4, 22.012], [1.887, 2.993, 20.135], [6.734, 3.313, 20.179], [4.896, 1.474, 15.767], [2.568, 4.782, 17.542], [9.223, 1.401, 23.403], [4.555, 7.757, 19.35], [0.193, 1.404, 22.012], [2.72, 4.895, 21.814], [1.305, 6.649, 22.296], [9.374, 2.599, 19.664], [9.546, 7.51, 19.588], [0.191, 4.9, 22.01], [2.666, 9.726, 13.293], [9.767, 6.424, 14.966], [5.198, 7.792, 11.614], [9.296, 9.635, 15.547], [7.897, 8.171, 11.13], [6.618, 6.975, 11.109], [4.254, 9.904, 13.936], [5.313, 7.052, 14.706], [1.988, 10.41, 16.334], [1.537, 9.863, 14.653], [2.233, 6.496, 17.019], [1.908, 3.421, 14.702], [6.405, 0.739, 13.737], [9.794, 1.602, 15.124], [3.586, 9.908, 16.645], [7.269, 3.148, 15.782], [4.119, 5.83, 14.593], [6.826, 1.278, 17.922], [6.178, 9.682, 15.847], [3.77, 1.713, 18.249], [1.502, 6.781, 20.23], [0.466, 2.732, 15.64]]}, "structure_after_r2SCAN": {"cell_angstrom": [10.5, 10.5, 29.0], "elements": "O O O O O Si Si Si Si O Si Si O O O O O O O O Si Si O O Si Si O O O O Si O O Si Si O O Si O O Si Si Si Si O Si O O O O O O Si Si O O O Si O O O O O Si O O O O O Si O O Hf O Hf Hf Hf Hf O O O O O O O O O O O Hf O O O O O O O O O O O O O O Hf Hf Hf O O O O O Hf Hf Hf O O O O O Hf Hf Hf Hf Hf Hf O Hf O Hf Hf O O O O O Hf Hf O O Hf O O O Ge O O Ba O Ge O O Ge O Ge O O O O Ba Ge O O O O Ge", "tags": "0110100111100100111001010110001111000011111110111000011100000000001110012211112111212112212221211212122112122121212112121221222211221111212221121111111111111111111111", "positions_angstrom": [[1.5, 6.109, 8.506], [7.932, 3.879, 10.526], [9.999, 9.475, 11.814], [9.453, 1.032, 5.179], [9.791, 6.861, 12.461], [4.208, 8.184, 6.184], [9.647, 2.476, 5.974], [9.953, 5.558, 13.434], [9.539, 7.981, 11.355], [3.82, 9.456, 10.387], [7.564, 4.123, 12.1], [3.072, 6.487, 8.373], [7.533, 4.379, 7.876], [0.843, 4.904, 12.97], [8.498, 3.562, 5.561], [2.8, 2.696, 7.498], [2.2, 1.418, 9.773], [0.217, 1.5, 11.483], [8.844, 4.369, 13.066], [9.347, 2.106, 7.537], [7.524, 4.675, 6.289], [7.974, 4.944, 9.302], [7.769, 8.031, 7.618], [2.463, 0.472, 12.301], [6.704, 9.218, 7.648], [0.011, 6.616, 8.798], [2.876, 6.063, 15.276], [3.265, 4.152, 5.414], [8.193, 6.123, 5.905], [9.105, 8.671, 5.378], [1.817, 1.576, 11.331], [2.279, 3.035, 11.783], [9.249, 0.378, 9.641], [6.714, 1.216, 12.225], [9.963, 10.041, 5.691], [0.976, 9.902, 5.171], [5.645, 8.907, 6.463], [2.952, 1.328, 8.363], [5.756, 0.725, 11.0], [0.788, 6.41, 17.198], [2.132, 3.969, 13.091], [3.767, 7.951, 11.001], [9.57, 0.43, 11.211], [5.477, -0.287, 14.688], [6.692, 5.48, 12.238], [2.338, 2.895, 5.942], [8.246, 0.932, 11.914], [3.509, 6.795, 9.906], [6.902, 6.134, 9.598], [3.351, 7.867, 7.538], [0.69, 3.065, 5.81], [9.98, 10.101, 7.313], [4.397, 5.188, 6.052], [5.049, 10.334, 9.82], [6.01, 9.228, 9.12], [3.487, 4.862, 13.011], [5.934, 4.643, 5.849], [2.359, 10.478, 5.786], [3.961, 5.355, 7.621], [3.424, 9.337, 5.364], [2.252, 0.192, 7.418], [2.692, 1.472, 5.192], [4.458, 0.77, 8.627], [8.807, 7.499, 6.511], [10.143, 7.243, 7.374], [4.354, 6.725, 5.437], [10.37, 7.694, 9.994], [9.519, 5.406, 9.186], [6.68, 2.827, 12.567], [9.003, 0.622, 8.094], [7.481, 0.161, 7.665], [2.636, 8.078, 12.176], [4.23, 4.16, 23.233], [5.38, 2.409, 23.658], [8.055, 7.833, 19.236], [3.946, 2.544, 16.529], [9.444, 5.373, 16.838], [0.916, 7.685, 18.956], [10.63, 2.418, 23.662], [1.565, 9.409, 19.966], [6.665, 6.187, 19.939], [5.498, 3.086, 17.577], [2.938, 2.416, 23.608], [7.634, 5.173, 15.891], [5.701, 4.16, 21.844], [9.246, 9.415, 18.876], [10.235, 3.586, 16.158], [5.7, 7.662, 21.841], [10.627, 9.417, 23.656], [5.342, -0.474, 17.615], [8.185, 9.416, 23.607], [8.227, 7.665, 21.65], [5.701, 0.663, 21.839], [5.456, 5.834, 17.594], [2.936, 9.413, 23.604], [8.401, 7.256, 17.167], [1.993, 1.285, 16.293], [2.98, 0.668, 21.649], [1.013, 9.175, 17.273], [2.978, 7.667, 21.644], [8.159, 4.403, 18.314], [5.378, 9.412, 23.654], [5.375, 5.91, 23.656], [4.726, 3.752, 15.136], [6.541, 6.792, 16.29], [1.566, 9.418, 22.131], [2.914, 0.335, 19.636], [8.229, 4.164, 21.652], [10.626, 5.914, 23.658], [3.046, 7.089, 18.094], [8.184, 5.918, 23.607], [6.136, 8.127, 18.042], [6.819, 2.412, 22.132], [8.158, 0.519, 19.431], [1.569, 2.418, 22.133], [4.274, 9.317, 19.329], [0.404, 4.244, 18.831], [8.23, 0.668, 21.651], [6.981, 9.437, 20.092], [8.188, 2.416, 23.608], [2.355, 4.233, 19.486], [4.228, 7.661, 23.23], [9.478, 7.665, 23.235], [6.126, 4.23, 19.008], [6.815, 5.912, 22.132], [9.482, 4.164, 23.236], [2.934, 5.917, 23.6], [4.234, 0.662, 23.232], [4.297, 5.046, 19.603], [9.319, 3.716, 19.773], [6.817, 9.413, 22.132], [0.45, 7.667, 21.845], [2.099, 2.294, 19.985], [6.987, 2.6, 20.008], [5.056, 0.967, 15.677], [2.779, 4.19, 17.403], [9.482, 0.667, 23.236], [4.765, 7.1, 19.225], [0.452, 0.671, 21.845], [2.979, 4.162, 21.647], [1.564, 5.916, 22.128], [9.612, 1.872, 19.446], [9.731, 6.764, 19.37], [0.45, 4.166, 21.843], [2.713, 9.511, 13.198], [9.882, 6.129, 14.917], [5.228, 7.668, 11.626], [9.462, 9.105, 15.542], [7.919, 8.068, 11.23], [6.661, 6.858, 11.168], [4.357, 9.598, 13.718], [5.481, 6.545, 14.59], [2.163, 9.931, 16.239], [1.628, 9.47, 14.571], [2.447, 5.908, 16.914], [1.944, 3.031, 14.442], [6.493, 0.46, 13.632], [9.928, 1.12, 15.023], [3.762, 9.362, 16.444], [7.48, 2.585, 15.688], [4.298, 5.317, 14.49], [7.055, 0.591, 17.767], [6.322, 9.187, 15.629], [3.944, 1.087, 18.106], [1.712, 6.077, 20.06], [0.629, 2.262, 15.44]]}, "run_times": ["melt and quench of 2 cells with the learned potential PET-MAD, 64 runs (166 atoms): 2,185 to 6,612 s each on 4 vCPUs (AMD EPYC, Intel Xeon).", "r²SCAN relaxation, 128 runs (166 atoms): 106 to 1,053 s each on 16 vCPUs (AMD EPYC, Intel Xeon).", "HSE06 single point, 4 runs (166 atoms): 388 to 528 s each on 16 vCPUs (AMD EPYC)."]}